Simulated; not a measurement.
{"formula": "ZnS", "space_group": "P6_3mc", "property": "point defect", "of": {"defect": "S vacancy", "site": ["S", "2b", "1/3", "2/3", 0.4375]}, "method": {"name": "DD-RSH-CAM supercell at one k-point, with the atoms relaxed from where r²SCAN left them after a search in PBEsol, and corrected for its size, with r²SCAN's changes of energy in a larger supercell of 112 atoms", "program": "VASP 6.6.1, with our DFT code for the band gap and the permittivities, and pydefect 0.10.1 for the correction", "known_error": "Seven anion vacancies' levels were 0.2 eV from measured ones on average; those tests had no larger supercell and no relaxation in the hybrid."}, "notes": ["An element's sites are numbered in the order in which the structure lists them.", "The remaining notes are on the crystal's structure and ground state.", "The gap in r²SCAN is typically 20 to 30% too narrow, by our tests."], "caution": "Some of these results are doubtful; see the notes after them.", "structure": {"cell": {"a": 3.809, "c": 12.466}, "sites": [["Zn", "2a", 0, 0, 0], ["Zn", "2b", "1/3", "2/3", 0.2499], ["S", "2a", 0, 0, 0.1871], ["S", "2b", "1/3", "2/3", 0.4375]], "relaxed_in": "r²SCAN", "starting_structure": "a measured one from the Crystallography Open Database"}, "values": {"host_band_gap_eV": 4.12, "stable_charges": [2, 0, -1, -2], "transition_levels": [{"charges": "+2/0", "above_valence_band_eV": 1.94, "below_conduction_band_eV": 2.18}, {"charges": "0/-1", "above_valence_band_eV": 3.69, "below_conduction_band_eV": 0.43}, {"charges": "-1/-2", "above_valence_band_eV": 3.88, "below_conduction_band_eV": 0.25}]}, "ground_state": {"method": "r²SCAN", "program": "our DFT code", "energy_above_hull_meV_per_atom": 0, "magnetic_order": "none"}, "notes_on_the_results": {"notes": ["Charges from +2 to −2 were calculated, in a supercell of 56 atoms whose images lie 10.1 Å apart. There, at one mean-value k-point, away from Γ, VASP relaxed 26 defect structures with PBEsol, and then, with r²SCAN, the best at each charge that the defect held. A relaxation stops, often at its first step in the second functional, once it is predicted to gain under 4 meV more in the first or 8 meV in the second, and that gain is counted. One that runs out of steps may have up to 50 meV left. The size correction (after Kumagai and Oba) uses a static permittivity of 8.4 to 8.6 by axis. Each of two sites of S had its own search through the charges. The numbers here are for the site S2, on which the defect costs least in r²SCAN, to within 0.1 eV, in mid-gap.", "VASP then relaxed the perfect cell and five of the defect's structures in DD-RSH-CAM, on the same lattice. The perfect cell's atoms moved by up to 0.01 Å, which gained 0.01 eV, and the defect's structures were given the same moves beforehand. The valence-band top is the perfect cell's highest level, moved by r²SCAN's step from its k-point to the true top, and the gap of 4.1 eV is DD-RSH-CAM's by our DFT code. DD-RSH-CAM's share of exact exchange falls from 100% at short range to 18% at long range, which is the inverse of the crystal's electronic permittivity, and is half way between at 0.4 Å.", "With r²SCAN, VASP also relaxed the states that are stable or nearly so in a larger supercell, of 112 atoms whose images lie 13.2 Å apart, and corrected them likewise. That changed their energies by −0.01 eV at +2, −0.01 eV at +1, +0.02 eV at 0, +0.04 eV at −1 and +0.07 eV at −2. DD-RSH-CAM wasn't run in that cell, and its energies at those charges are given the same changes.", "As the Fermi level rises through the gap, the defect's charge goes from +2 to 0, then −1, then −2. (+2/0) lies 1.94 eV above the valence-band top and 2.18 eV below the conduction-band bottom. It takes more than one electron at once (negative U), and there the charge +1 lies 0.30 eV higher. (0/−1) lies 3.69 eV above the valence-band top and 0.43 eV below the conduction-band bottom. (−1/−2) lies 3.88 eV above the valence-band top and 0.25 eV below the conduction-band bottom.", "Counting from the valence-band top, the study from r²SCAN's energies, in HSE06's gap of 3.4 eV, has (+2/0) at 1.60 eV; (0/−1) at 3.00 eV; (−1/−2) at 3.05 eV. That puts (+2/0) 1.80 eV, (0/−1) 0.40 eV and (−1/−2) 0.36 eV below HSE06's conduction-band bottom.", "At a charge of +2, its 4 nearest Zn (at first 2.33 Å away) move about 0.55 Å outwards. At a charge of 0, its 4 nearest Zn (at first 2.33 Å away) move by up to 0.3 Å outwards and 0.5 Å inwards. At a charge of −1, with one unpaired electron and 63% of the atoms' spin on four Zn, its 4 nearest Zn (at first 2.33 Å away) move about 0.45 Å inwards. At a charge of −2, its 4 nearest Zn (at first 2.33 Å away) move about 0.45 Å inwards.", "The defect's own relaxation in DD-RSH-CAM gained 0.05 eV at +2, 0.03 eV at +1, 0.09 eV at 0, 0.07 eV at −1 and 0.09 eV at −2.", "The following capture's numbers are only for information, and aren't settled, since one of its two states isn't counted as stable. At a charge of +1 the defect can capture a hole from the valence-band top, which frees 2.24 eV. The atoms then move, by 7.9 amu^½ Å in mass-weighted distance, and give 1.25 eV to phonons, so the emission peaks at 0.99 eV. Of that relaxation, 0.19 eV is the correction for the cell's size, mostly for the ions' polarisation beyond it. The motion and its forces are only those within the cell. By the forces that set off that motion, the phonons' mean energy is 18 meV, and so the Huang–Rhys factor is 68. That makes the band 0.36 eV wide at half its height in the cold, and 0.61 eV at 300 K. The two states' parabolas cross 0.20 eV up, which is the classical barrier to capture without light. Any error in DD-RSH-CAM's gap passes into these energies. This capture is at the level (+2/+1), 2.24 eV above the valence-band top and 1.88 eV below the conduction-band bottom. That isn't among the levels above, since the state at a charge of +1 misses being stable by 0.30 eV where it comes nearest. In that state, with one unpaired electron and 45% of the atoms' spin on three Zn, its 4 nearest Zn (at first 2.33 Å away) move by up to 0.3 Å outwards.", "That near the conduction-band bottom, and at so high a charge, (−1/−2) may not lie in the gap at all, given the error of the correction for the cell's size.", "The levels on the other site are only for information, and are from r²SCAN's energies in the first supercell, counted from HSE06's valence-band top. On S1 it costs 0.09 eV more in mid-gap, and has (+2/0) at 1.61 eV; (0/−1) at 2.85 eV; (−1/−2) at 2.93 eV.", "The charge −1 is stable by only 0.09 eV, which is within this method's error, so it may not be stable at all.", "Another form of this crystal is 1 meV per atom lower, so this one may be unstable to a distortion that this supercell can't hold."]}, "run_times": {"this_property": ["Our DFT code, r²SCAN DFPT permittivity and Born charges with their ground state (8 atoms, 147 k-points, further k-points of its own for the field's response): 12 s on 16 vCPUs (AMD EPYC).", "Our DFT code, RPA@r²SCAN dielectric matrix at one q-point with its ground state (8 atoms, 4 k-points, 653 empty bands, 150 eV screening cutoff): 5 s on 16 vCPUs (AMD EPYC).", "Our DFT code, DD-RSH-CAM single point (8 atoms, 72 k-points): 16 s on 16 vCPUs (AMD EPYC).", "Our DFT code, r²SCAN single point (8 atoms, 72 k-points): 7 s on 4 vCPUs (AMD EPYC).", "Our DFT code, HSE06 single point (8 atoms, 72 k-points): 16 s on 16 vCPUs (AMD EPYC).", "Our DFT code, r²SCAN single point with band energies (8 atoms, 192 k-points, bands at 4 k-points): 6 s on 4 vCPUs (AMD EPYC).", "Our DFT code, r²SCAN DFPT Γ-point phonons, permittivity and Born charges with their ground state (8 atoms, 147 k-points, further k-points of its own for the field's response): 23 s on 16 vCPUs (AMD EPYC).", "pydefect, finite-size charge corrections, 38 runs: 2 to 4 s each on 4 vCPUs, summing to 97 s.", "Its runs, timed or not, include those on the perfect crystal, and the semilocal search for the defect's structures."]}}